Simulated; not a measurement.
{"guest": "F", "face": "tetragonal MoSi₂(112)", "about": "F in place of Mo, from the face inwards. That bears on whether it gathers at the face of a growing film of MoSi2, or is buried in it. The face was cut from the crystal with a = 3.22, c = 7.87 Å, with Si outermost. Its outer atoms shift off their symmetric places, in patterns that lie within 0.02 eV a cell of one another.", "method": "Plane-wave PAW DFT in VASP 6.6.1, with its usual datasets at 450 eV. rev-vdW-DF2 made the structures, from the proposals of the learned potential PET-MAD. RPBE, BEEF-vdW and r²SCAN+rVV10 are single points on those, with all lengths scaled to each one's own lattice. The face is an ideal one, in a small cell with no other defect, and energies are electronic unless they say otherwise. The slab is Mo20Si48, 10.3 Å thick with its lowest 20 atoms held, in a cell of 0.83 nm² by 24 Å. Its k-mesh is 3×2 shifted for structures and 4×4 shifted for energies, which are extrapolated from a Gaussian smearing of 0.2 eV, and have a dipole correction. The slab's runs have no spin, and each state was tested for a magnet from one start in rev-vdW-DF2. As the clean slab relaxed, an atom moved by 0.34 Å from the ideal cut. Against rev-vdW-DF2's, lengths are +0.5% in RPBE, +0.0% in BEEF-vdW, -0.5% in r²SCAN+rVV10. The guest is counted from HF less ½ H2, in the gas, and the atom that it replaces from solid Mo, which needn't be in equilibrium with this compound.", "search": "One Mo atom was replaced in each of 3 of its planes. At each site, PET-MAD relaxed 32 starts up to 1.5 Å off the site, and DFT the lowest one or two that stayed within 2.4 Å of it and left the other atoms on theirs. Any structure in which whole planes of the film had slid was set aside, even if lower, since these values are for the unfaulted film. The guest may be lower between the atoms, on top of the face, or where a neighbour has filled the site, none of which is sought here, and nor is any barrier.", "known_errors": ["Our check against measurements, mostly quoted ones, had only lone atoms in pure metals, with no halogen and only two on a lattice site. It added the interstitials' zero-point energies. For the deepest H's energy against the enthalpy of solution in the bulk, in 14 cases (H), rev-vdW-DF2 was off by a mean 0.11 eV (24% of their mean size), and by 21% in the changes between them, which met our mark. The first figure is 42% in RPBE, 52% in BEEF-vdW and 23% in r²SCAN+rVV10. For the face's state against the deepest, beside the enthalpy of segregation, in 15 cases (C, S, Si and H), rev-vdW-DF2 was off by a mean 0.29 eV (23% of their mean size), and by 56% in the changes between them, which missed our mark. The first figure is 25% in RPBE, 25% in BEEF-vdW and 30% in r²SCAN+rVV10. Those on a lattice site were off by 0.70 eV (50%) and 0.75 eV (79%), against measurements that we had marked beforehand as weak.", "In random samples, the differences between a case's states and tops moved by a mean 0.01 eV (1% of their mean size) and at most 0.10 eV, in 174 cases, with two more k-points each way in rev-vdW-DF2. Lone atoms' formation energies then moved by a mean 0.01 eV (1% of their mean size) and at most 0.14 eV, in 171 cases. The Bader charges' grid wasn't tested.", "Our DFT code, a second code with its own datasets, differed on the energies between states and tops by a mean 0.02 eV (1% of their mean size) and at most 0.14 eV, in 122 cases, and in r²SCAN+rVV10 by a mean 0.02 eV (1% of their mean size) and at most 0.15 eV, in 122 cases. It didn't repeat the formation energies.", "On lattice sites, a larger slab moved those differences in rev-vdW-DF2 by a mean 0.11 eV (13% of their mean size) and at most 0.53 eV, in 18 cases, and the formation energies by a mean 0.09 eV (5% of their mean size) and at most 0.59 eV, in 20 cases.", "Between the atoms, a larger slab moved those differences in rev-vdW-DF2 by a mean 0.08 eV (4% of their mean size) and at most 0.37 eV, in 9 cases, and the formation energies by a mean 0.05 eV (4% of their mean size) and at most 0.20 eV, in 9 cases.", "With three times the starts, on the same potential, 1 of 119 states and 1 of 15 tops were new or over 0.05 eV lower."], "sites": [{"site_under_the_outermost_atoms_Å": 1.1, "the_guest_lies": "beside or over the vacancy, rather than in it", "formation_energy_eV": {"rev-vdW-DF2": 2.48, "RPBE": 2.93, "BEEF-vdW": 2.69, "r²SCAN+rVV10": 2.82, "range": "0.45 eV, 16% of their mean size", "signs": "agree"}, "energy_over_that_at_5.0_Å_eV": {"rev-vdW-DF2": -1.65, "RPBE": -1.68, "BEEF-vdW": -1.87, "r²SCAN+rVV10": -1.69, "range": "0.22 eV, 13% of their mean size", "signs": "agree"}, "in_rev-vdW-DF2": {"move_off_the_site_Å": 1.76, "height_over_the_clean_face's_outermost_atoms_Å": -0.18, "nearest_neighbours_Å": {"Si": [1.76]}, "bader_charge_e": -0.89, "largest_move_of_a_film_atom_Å": 0.74, "it_and_its_neighbours_Å": "F 0.00 0.00 -0.18; Si 0.94 0.27 -1.65"}}, {"site_under_the_outermost_atoms_Å": 3.1, "the_guest_lies": "beside or over the vacancy, rather than in it", "formation_energy_eV": {"rev-vdW-DF2": 3.39, "RPBE": 3.86, "BEEF-vdW": 3.76, "r²SCAN+rVV10": 3.71, "range": "0.47 eV, 13% of their mean size", "signs": "agree"}, "energy_over_that_at_5.0_Å_eV": {"rev-vdW-DF2": -0.74, "RPBE": -0.75, "BEEF-vdW": -0.8, "r²SCAN+rVV10": -0.8, "range": "0.06 eV, 8% of their mean size", "signs": "agree"}, "in_rev-vdW-DF2": {"move_off_the_site_Å": 0.89, "height_over_the_clean_face's_outermost_atoms_Å": -2.6, "nearest_neighbours_Å": {"Si": [1.76]}, "bader_charge_e": -0.94, "largest_move_of_a_film_atom_Å": 0.6, "it_and_its_neighbours_Å": "F 0.00 0.00 -2.60; Si 0.00 0.78 -1.02"}}, {"site_under_the_outermost_atoms_Å": 5.0, "the_guest_lies": "beside or over the vacancy, rather than in it", "formation_energy_eV": {"rev-vdW-DF2": 4.13, "RPBE": 4.62, "BEEF-vdW": 4.56, "r²SCAN+rVV10": 4.51, "range": "0.49 eV, 11% of their mean size", "signs": "agree"}, "in_rev-vdW-DF2": {"move_off_the_site_Å": 1.13, "height_over_the_clean_face's_outermost_atoms_Å": -5.54, "nearest_neighbours_Å": {"Si": [1.73]}, "bader_charge_e": -0.95, "largest_move_of_a_film_atom_Å": 0.21, "it_and_its_neighbours_Å": "F 0.00 0.00 -5.54; Si 0.00 1.47 -6.47"}}], "doubts": ["Some of these results are doubtful; see the notes after them."], "notes_on_the_results": {"doubts": ["The state at 1.1 Å isn't the lowest that was found. A structure with the guest over 2.4 Å from the site lies 1.05 eV lower, in rev-vdW-DF2 on the structures' mesh, and such structures weren't sought for themselves."]}, "run_times": ["rev-vdW-DF2 single points on a crystal at several volumes in VASP, 2 runs (1 to 3 atoms): 353 to 444 s each on 16 vCPUs (AMD EPYC).", "RPBE single points on a crystal at several volumes in VASP, 2 runs (1 to 3 atoms): 25 to 72 s each on 16 vCPUs (AMD EPYC).", "BEEF-vdW single points on a crystal at several volumes in VASP, 2 runs (1 to 3 atoms): 420 to 454 s each on 16 vCPUs (AMD EPYC).", "r²SCAN+rVV10 single points on a crystal at several volumes in VASP, 2 runs (1 to 3 atoms): 94 to 568 s each on 16 vCPUs (AMD EPYC).", "a search with the learned potential PET-MAD, 4 runs (68 atoms): 57 to 159 s each on 16 vCPUs (AMD EPYC).", "rev-vdW-DF2 relaxation of a slab in VASP, with the learned potential PET-MAD choosing the steps, 9 runs (68 atoms): 604 to 1,904 s each on 16 vCPUs (AMD EPYC, Intel Xeon).", "rev-vdW-DF2 single point on a slab in VASP, with Bader's charges by critic2, 7 runs (68 atoms): 401 to 2,462 s each on 16 vCPUs (AMD EPYC, Intel Xeon).", "RPBE, BEEF-vdW and r²SCAN+rVV10 single points on a slab in VASP, 4 runs (68 atoms): 2,379 to 3,896 s each on 16 vCPUs (AMD EPYC, Intel Xeon).", "rev-vdW-DF2 test for spin in VASP, 4 runs (68 atoms): 1,069 to 2,693 s each on 16 vCPUs (AMD EPYC).", "rev-vdW-DF2 relaxation of a molecule, and its single points in four functionals, in VASP, 2 runs (2 atoms): 132 to 278 s each on 16 vCPUs (AMD EPYC, Intel Xeon)."]}